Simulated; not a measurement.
{"formula": "KBr2F11", "space_group": "I4/mcm", "property": "relaxed structure and formation energy", "method": {"name": "r²SCAN", "program": "dft", "known_error": "On oxides and halides in our tests, it missed measured formation enthalpies by 0.07 eV per atom and volumes by 1% on average. Its competing phases and elements may have used any of our builds. Put on one zero, their energies agreed within 0.13 meV per atom in nine of ten, but about one magnetic run in fifty ended in another state."}, "notes": ["A learned potential took the relaxation's first steps, and DFT finished it. No distortion of lower symmetry was looked for, except any that an order of spins or orbitals brings, so the crystal may be unstable against one.", "The hull is built from a list of measured and predicted phases of these elements, in the same method. Most of those were relaxed by a learned potential and then loosely by DFT, which in a few left the potential's cell as it was.", "A label such as F1 counts that element's sites, in the structure's order.", "The formation energy is relative to bcc K, solid Br₂ and F₂ molecules.", "Our list of phases has no other structure of this formula, so none was compared.", "The gap of a halide in r²SCAN is typically 25 to 35% too narrow, by our tests."], "values": {"formation_energy_eV_per_atom": -1.31, "energy_above_hull_meV_per_atom": 11, "cohesive_energy_eV_per_atom": 2.25, "band_gap_eV": 3.54, "gap_is_direct": true, "least_direct_gap_eV": 3.54, "density_g_per_cm3": 2.75, "volume_Å3_per_atom": 17.56, "magnetic_order": "none", "dimensions_of_bonding": 3, "is_polar": false, "nearest_neighbours_Å": {"Br–F": 1.75, "K–F": 2.72}, "neighbours": {"K": "8 F at 2.72 Å [KF₈ square antiprism]", "Br": "6 F (1 at 1.75, 4 at 1.84 and 1 at 2.19 Å)", "F1": "2 Br at 2.19 Å (180° apart)", "F2": "1 Br at 1.75 Å", "F3": "1 Br at 1.84 Å and 1 K at 2.72 Å"}, "lowest_mixture_of_other_formulas": [{"formula": "KBrF6", "space_group": "R-3", "share_of_atoms": 0.571, "formation_energy_eV_per_atom": -1.566, "structure_is_by_analogy": true}, {"formula": "BrF5", "space_group": "P-1", "share_of_atoms": 0.429, "formation_energy_eV_per_atom": -0.994, "structure_is_by_analogy": true}], "energy_above_that_mixture_meV_per_atom": 11}, "structure": {"cell": {"a": 9.53, "c": 10.831}, "sites": [["K", "4a", 0, 0, 0.25], ["Br", "8h", 0.1621, 0.6621, 0], ["F", "4d", 0, 0.5, 0], ["F", "8h", 0.2917, 0.7917, 0], ["F", "32m", 0.0747, 0.2323, 0.3801]], "relaxed_in": "r²SCAN", "before_relaxation": {"source": "a calculated one from the Alexandria database", "space_group": "I4/mcm", "cell": {"a": 9.716, "c": 10.831}, "sites": [["K", "4a", 0, 0, 0.25], ["Br", "8h", 0.1578, 0.6578, 0], ["F", "4d", 0, 0.5, 0], ["F", "8h", 0.2878, 0.7878, 0], ["F", "32m", 0.0684, 0.2395, 0.3781]]}}, "notes_on_the_results": {"notes": ["Through its 6 F, Br shares a corner with 1 Br (Br–F–Br 180°). That count leaves out K.", "The relaxed crystal is itself among the listed phases, one from Alexandria.", "No moments survive from a start with parallel spins.", "The band gap is direct, at the zone-boundary point k = (0, 0, 1). The valence bands are as high at the zone-boundary point k = (0.5, 0.5, 0), to within 0.01 eV. Here k is in the reciprocal axes of the conventional cell."]}, "run_times": {"relaxation_and_ground_state": ["The learned potential PET-MAD, first guess at the structure, which DFT may not use (28 atoms): 18 s on 4 vCPUs (AMD EPYC).", "r²SCAN single point (28 atoms, 3×3×3 k-mesh, spin-polarised): 15 s on 4 vCPUs (AMD EPYC).", "r²SCAN single point (28 atoms, 5×5×5 k-mesh): 6 s on 16 vCPUs (AMD EPYC).", "r²SCAN relaxation (28 atoms, 3×3×3 k-mesh, 7 steps): 13 s on 16 vCPUs (Intel Xeon).", "r²SCAN single point with band energies, 2 runs (28 atoms, 3×3×3 k-mesh): 9 s (bands at 21 k-points) and 14 s (bands at 37 k-points) on 16 vCPUs (Intel Xeon).", "Together these used 13 vCPU-minutes."]}}